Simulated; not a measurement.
{"formula": "MgIn2SnAs4", "space_group": "I-42m", "property": "dielectric response", "method": {"name": "r²SCAN perturbation theory for the field, and r²SCAN+rVV10 finite displacements for the vibrations, at 0 K", "program": "dft", "known_error": "In our tests against measurements, in r²SCAN, electronic permittivities of main-group and closed-shell compounds were typically 4% too high (65 crystals), and static ones under 20 were 4% off (85, mostly measured at room temperature)."}, "notes": ["In our tests on crystals that have gaps under 1.5 eV and no Pb or Bi, the electronic permittivity was up to 40% off.", "The indices and the reflectance, at normal incidence, hold well below the gap and above the vibrations, and the polarisability is by Clausius and Mossotti's relation. A single permittivity is a mean over directions, and the single index and the reflectance follow from the mean electronic permittivity. The principal indices are listed lowest first, and the birefringence is their spread.", "Tensors have x along a and y in the plane of a and b, and a Born tensor is that of the atom at its site's listed position, with a row for each direction of the field.", "The listed frequencies are harmonic, at Γ and transverse, with each degenerate set given once. Stability away from Γ wasn't calculated.", "The static permittivity is for a cell that keeps its shape, so it leaves out any part from a piezoelectric strain.", "The values leave out spin–orbit coupling."], "caution": "The crystal's structure or ground state is in some doubt; see the notes after the results.", "structure": {"cell": {"a": 6.076, "c": 12.018}, "sites": [["Mg", "2a", 0, 0, 0], ["In", "4d", 0, 0.5, 0.25], ["Sn", "2b", 0, 0, 0.5], ["As", "8i", 0.2493, 0.2493, 0.1229]], "relaxed_in": "r²SCAN+rVV10", "starting_structure": "a calculated one, made by putting other elements into a structure from the Materials Project or the Crystallography Open Database and relaxing it with the learned potential PET-OMat"}, "values": {"static_permittivity": 13.6, "electronic_permittivity": 11.0, "ionic_permittivity": 2.62, "refractive_index": 3.31, "principal_refractive_indices": [3.293, 3.293, 3.349], "birefringence": 0.056, "reflectance_below_the_gap": 0.287, "electronic_polarisability_Å3_per_formula_unit": 40.7, "static_permittivity_tensor": [[13.5, 0, 0], [0, 13.5, 0], [0, 0, 13.7]], "electronic_permittivity_tensor": [[10.8, 0, 0], [0, 10.8, 0], [0, 0, 11.2]], "born_charges_e": [{"site": "Mg", "mean": 1.82, "tensor": [[1.92, 0, 0], [0, 1.92, 0], [0, 0, 1.62]]}, {"site": "In", "mean": 2.58, "tensor": [[2.65, -0.54, 0], [0.54, 2.65, 0], [0, 0, 2.45]]}, {"site": "Sn", "mean": 2.47, "tensor": [[2.27, 0, 0], [0, 2.27, 0], [0, 0, 2.87]]}, {"site": "As", "mean": -2.36, "tensor": [[-2.37, 0.11, 0], [0.11, -2.37, 0], [-0.04, -0.04, -2.35]]}], "infrared_active_frequencies_cm-1": [58, 84, 92, 174, 186, 212, 222, 223, 287, 296], "permittivity_that_each_adds": [0.13, 0.04, 0.08, 0.0, 0.16, 0.93, 0.44, 0.19, 0.49, 0.17], "other_optical_frequencies_cm-1": [64, 178, 181, 195, 226], "highest_polar_longitudinal_frequency_cm-1": 304}, "ground_state": {"method": "r²SCAN+rVV10", "program": "dft", "energy_above_hull_meV_per_atom": 0, "magnetic_order": "none"}, "notes_on_the_results": {"notes": ["Of the 2.62 that the ions add to the mean permittivity, 0.93 comes from the vibration at 212 cm⁻¹ (kinetic energy 65% As and 34% In), 0.49 from that at 287 cm⁻¹ (76% Mg and 24% As) and 0.44 from that at 222 cm⁻¹ (65% As and 29% Sn). The lowest vibration that adds 0.1 or more is at 58 cm⁻¹ (40% As, 31% In and 22% Sn), and adds 0.13. The polar vibrations' mean frequency, weighted by what each adds and taken over inverse squares, is 163 cm⁻¹.", "The lowest optical vibration's kinetic energy is 40% As, 31% In and 22% Sn, and the highest one's 74% Mg and 25% As.", "The remaining notes are on the crystal's structure and ground state.", "At its size, the gap in r²SCAN+rVV10 is typically 20 to 40% too narrow, by our tests, and can be under half the real one."]}, "run_times": {"this_property": ["r²SCAN+rVV10 finite-difference Γ-point phonons with their ground state (8 atoms, 200 k-points): 2.0 min on 16 vCPUs (AMD EPYC).", "r²SCAN DFPT permittivity and Born charges with their ground state (8 atoms, 200 k-points, 4,320-point k-mesh for the field's response in a reduced basis): 40 min on 32 vCPUs (Intel Xeon).", "Together these used 22 vCPU-hours."]}}